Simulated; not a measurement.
{"formula": "TlCeHgSe3", "space_group": "Cmcm", "property": "Bader charges", "method": {"name": "r²SCAN+rVV10, with Bader's analysis of the density", "program": "our DFT code", "known_error": "In our tests on over 100 crystals, our DFT code's and VASP's mean charges of an element differed by 0.01 e in the median, and by about 0.3 e at most, in perchlorates, where our DFT code's match a calculation with all the electrons."}, "notes": ["A Bader charge is not an oxidation state: in a salt it's usually smaller, and in an alloy it also counts how the atoms share the space.", "Our own script averages the atoms' charges, and gives any maximum of the density on a bond between two like atoms of a non-metal or metalloid to those atoms.", "The values leave out spin–orbit coupling.", "The remaining notes are on the crystal's structure and ground state.", "r²SCAN leaves the 4f electron of trivalent Ce at the Fermi level, which can make an insulator a metal. A partly filled 4f shell has several states in r²SCAN, and a calculation can end in one that is up to 0.1 eV per atom above the lowest.", "Beside the open 4f shell of trivalent Ce, Eu or Yb, the gap in r²SCAN+rVV10 usually opens at the 4f levels, and was 4 to 8 times too narrow in our tests on five oxides.", "r²SCAN+rVV10 can choose the wrong magnetic order, or give one to a crystal that really has none."], "caution": "The crystal's structure or ground state is in some doubt; see the notes after the results.", "structure": {"cell": {"a": 4.34, "b": 14.189, "c": 11.272}, "sites": [["Tl", "4c", 0, 0.2515, 0.25], ["Ce", "4a", 0, 0, 0], ["Hg", "4c", 0, 0.5431, 0.25], ["Se", "4c", 0, 0.9235, 0.25], ["Se", "8f", 0, 0.3607, 0.5527]], "relaxed_in": "r²SCAN+rVV10", "starting_structure": "a calculated one from the Open Quantum Materials Database"}, "values": {"mean_charges_e": {"Tl": 0.62, "Ce": 1.79, "Hg": 0.21, "Se": -0.87}, "mean_basin_volumes_Å3": {"Tl": 30.4, "Ce": 20.9, "Hg": 23.6, "Se": 32.9}}, "ground_state": {"method": "r²SCAN+rVV10", "program": "our DFT code", "energy_above_hull_meV_per_atom": 18, "magnetic_order": "antiferromagnetic", "kind_of_order_is_decided_in_this_method": false}, "notes_on_the_results": {"notes": ["The remaining notes are on the crystal's structure and ground state.", "The magnetic order is undecided, since the lowest states are too close to rank with confidence."]}, "run_times": {"this_property": ["Our DFT code, r²SCAN+rVV10 single point with Bader charges (12 atoms, 108 k-points, spin-polarised): 87 s on 16 vCPUs (Intel Xeon)."]}}